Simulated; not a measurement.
{"formula": "CuSiO3", "space_group": "R-3", "property": "infrared spectrum", "method": {"name": "PBEsol+U (U = 7 eV on Cu), from the harmonic vibrations at Γ and the Born charges", "program": "dft", "known_error": "In our tests of r²SCAN on 200 measured infrared and Raman lines of 41 crystals, half of the frequencies were within 1.6% and nine in ten within 7%, soft ones worst, but no intensity was compared with a measurement; none of those tests was in PBEsol+U."}, "notes": ["By symmetry, the optical modes are 15Ag + 15Eg, seen in Raman spectra alone; and 14Au + 14Eu, seen in infrared spectra alone.", "The lines are at their harmonic, transverse frequencies. Stability away from Γ wasn't calculated. Only some are described one by one, mostly the strongest. Intensities are areas, averaged over directions and for a mole of the formula as it's written. A relative one has the largest as 100, and is null where symmetry forbids the line. Brackets give the direction of the field that is absorbed. Only the main shares of the kinetic energy are given. A line with no motion named may still stretch bonds.", "The remaining notes are on the crystal's structure and ground state.", "r²SCAN can choose the wrong magnetic order, or give one to a crystal that really has none."], "caution": "Some of these results are doubtful; see the notes after them.", "values": {"infrared_active_lines": 28, "strongest_line_cm-1": 1012, "its_intensity_km_per_mol": 612, "total_intensity_km_per_mol": 3244, "highest_polar_longitudinal_frequency_cm-1": 1071, "lines": [{"frequency_cm-1": 82, "symmetry": "Ag", "relative_intensity": null, "raman_active": true, "kinetic_energy": "O 50%, Cu 31%, Si 19%"}, {"frequency_cm-1": 541, "symmetry": "Au (∥ c)", "relative_intensity": 20, "raman_active": false, "kinetic_energy": "O 77%, Si 21%", "motion": "bends Si₆O₁₈ groups"}, {"frequency_cm-1": 542, "symmetry": "Eu (⊥ c)", "relative_intensity": 39, "raman_active": false, "kinetic_energy": "O 80%", "motion": "bends Si₆O₁₈ groups"}, {"frequency_cm-1": 576, "symmetry": "Eu (⊥ c)", "relative_intensity": 26, "raman_active": false, "kinetic_energy": "O 91%", "motion": "bends Si₆O₁₈ groups"}, {"frequency_cm-1": 796, "symmetry": "Au (∥ c)", "relative_intensity": 32, "raman_active": false, "kinetic_energy": "Si 70%, O 30%", "motion": "stretches Si–O"}, {"frequency_cm-1": 886, "symmetry": "Eu (⊥ c)", "relative_intensity": 97, "raman_active": false, "kinetic_energy": "O 62%, Si 38%", "motion": "stretches Si–O antisymmetrically"}, {"frequency_cm-1": 912, "symmetry": "Eu (⊥ c)", "relative_intensity": 71, "raman_active": false, "kinetic_energy": "O 65%, Si 35%", "motion": "stretches Si–O"}, {"frequency_cm-1": 914, "symmetry": "Au (∥ c)", "relative_intensity": 86, "raman_active": false, "kinetic_energy": "O 59%, Si 41%", "motion": "stretches Si–O antisymmetrically"}, {"frequency_cm-1": 1012, "symmetry": "Eu (⊥ c)", "relative_intensity": 100, "raman_active": false, "kinetic_energy": "O 75%, Si 25%", "motion": "stretches Si–O antisymmetrically"}, {"frequency_cm-1": 1027, "symmetry": "Eg", "relative_intensity": null, "raman_active": true, "kinetic_energy": "O 79%, Si 21%", "motion": "stretches Si–O"}], "all_absorbing_lines_cm-1": [87, 114, 137, 170, 170, 206, 231, 238, 241, 275, 325, 378, 392, 395, 434, 472, 541, 542, 576, 596, 681, 796, 842, 886, 912, 914, 1012, 1025], "their_relative_intensities": [0, 0, 0, 0, 0, 3, 3, 0, 0, 3, 2, 5, 14, 2, 11, 4, 20, 39, 26, 3, 0, 32, 6, 97, 71, 86, 100, 3]}, "structure": {"cell": {"a": 14.459, "c": 7.736}, "sites": [["Cu", "18f", 0.0101, 0.4089, 0.4448], ["Si", "18f", 0.0423, 0.825, 0.5373], ["O", "18f", 0.0166, 0.7173, 0.4304], ["O", "18f", 0.0574, 0.5544, 0.3751], ["O", "18f", 0.0707, 0.1817, 0.4154]], "relaxed_in": "r²SCAN", "starting_structure": "a measured one from the Crystallography Open Database"}, "ground_state": {"method": "r²SCAN", "program": "dft", "energy_above_hull_meV_per_atom": 50, "magnetic_order": "antiferromagnetic"}, "notes_on_the_results": {"notes": ["Perturbation theory here doesn't take r²SCAN with spin, so the crystal was relaxed again in PBEsol+U, with a U of 7 eV on Cu. These results are for that crystal, and the structure that is given is the one from which it began. The new cell is 0.8% larger, and its gap on the k-mesh is 2.23 eV.", "The second strongest line, at 886 cm⁻¹, is 97% as strong as the strongest, so a small error could make them change places.", "The Born charges, as means over directions and each element's atoms, are 1.68 for Cu, 3.34 for Si and −1.67 for O.", "The remaining notes are on the crystal's structure and ground state.", "Without a U, the gap in r²SCAN of a compound with moments on an open d shell can be several times too narrow."]}, "run_times": {"this_property": ["PBEsol+U single point, 3 runs (60 atoms, spin-polarised): from 20 s to 57 s (both of those: 3×3×3 k-mesh) on 16 vCPUs (AMD EPYC), summing to 1.8 min.", "PBEsol+U search for the lowest filling of the orbitals (60 atoms, 4 k-points, spin-polarised, light settings): 26 s on 4 vCPUs (AMD EPYC).", "PBEsol+U relaxation (60 atoms, 3×3×3 k-mesh, spin-polarised, 7 steps): 85 s on 16 vCPUs (AMD EPYC).", "PBEsol+U single point with band energies, 2 runs (60 atoms, 54 k-points, spin-polarised): 33 s (bands at 6 k-points) and 1.7 min (bands at 39 k-points) on 16 vCPUs (AMD EPYC).", "PBEsol+U DFPT Γ-point phonons, permittivity and Born charges with their ground state (60 atoms, 3×3×3 k-mesh, 4×4×4 k-mesh for the field's response in a reduced basis, spin-polarised): 3.5 h on 32 vCPUs (Intel Xeon).", "Together these used 114 vCPU-hours."]}}